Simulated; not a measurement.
{"fragment": "H", "formula": "H", "covered_by": "B*, 24 in the cell, or 23.3 a nm²", "face": "Ir(111)", "about": "Part of a network of reactions for the thermal atomic layer deposition of Ir on itself. The slab was cut from the crystal at rev-vdW-DF2's lattice (a = 3.859 Å), and is 11.1 Å thick, with its lowest 67% of atoms held. In rev-vdW-DF2's tests of this slab with Cl, CO and an adatom, a finer k-mesh than the energies' moved an energy of adsorption by up to 0.02 eV (1.0%), a wider cell (where the site was the same) by 0.05 eV (2.3%), and more held layers by 0.06 eV (2.9%), where the percentages are of those energies' mean size.", "method": "Plane-wave PAW DFT in our DFT code. rev-vdW-DF2 made the structures and vibrations, from starts that learned potentials proposed, and r²SCAN+rVV10, optB88-vdW and RPBE are single points on those structures. optB88-vdW is close kin to rev-vdW-DF2, so their agreement shows little. RPBE has no dispersion, so it binds large fragments too weakly, to the slab and to each other. A star marks what is adsorbed. Energies are electronic, with no zero-point energy unless they say so. PET-MAD ran with D3 dispersion. The slab is Ir96, with its lowest 64 atoms held, in a cell of 1.03 nm² by 27.5 Å, with a dipole correction. Its k-mesh is 2×2 shifted for structures and 3×3 shifted for energies, which are extrapolated from a Gaussian smearing of 0.2 eV. Each energy had a search for lower electronic states. rev-vdW-DF2's also tested for a magnet, and the other methods have spin only where it found one. In a bond or a structure the slab's atoms are marked (s) and the layer's (l), and z is from the slab's highest atom under the layer alone. Atoms count as bonded within 1.22 times the sum of their covalent radii plus 0.1 Å, and hollows of different stacking aren't told apart. Wavenumbers are with the slab held still, so by the reduced mass the stretch of a bond to one of its atoms is too low, by up to about half where that atom is much the lighter. The layer is held still too, so the stretch of a heavy atom's bond to one of its light atoms can be several times too low. The layer serves as the surface. Its atoms stay near their places in the lowest arrangement found in which all touch the slab, and none of the slab's moves by over about 1.8 Å. Each energy is taken against that layer alone. Whatever the equation names is added to the whole layer. Whether such a layer would form, or last at a process's temperature, isn't tested here.", "the_layer_alone_in_rev-vdW-DF2": {"copies_by_their_bonds": {"B to 3 Ir": 10, "B to 2 Ir": 8, "B to 1 Ir": 5, "no bond to the slab": 1}, "contacts_of_bonding_length_between_copies": {"B–B": 40}}, "known_errors": ["Against 9 binding energies of H, O and small molecules on Ru, Rh and Ir, derived from measurements, the mean absolute error was 0.33 eV (29% of the mean size) in rev-vdW-DF2, 0.49 (43%) in r²SCAN+rVV10, 0.33 (29%) in optB88-vdW and 0.29 (25%) in RPBE. In rev-vdW-DF2, all of them were too strong. RPBE's error is mostly that of NH₃ and two alkanes, which it binds too weakly or not at all. In rev-vdW-DF2, 7 differences between them of over 0.2 eV (0.61 on average) were 25% off, and 100% had the right sign. So rev-vdW-DF2 missed our pass mark (0.2 eV and 25%, with differences under 50% off and 85% right in sign). Trends between faces are barely tested. No measured case had a halogen, a precursor or a large ligand, or was on Mo or a compound.", "That check is of clean faces. Among spectators only two values were checked, water's binding among O on Ru and CO's barrier to burning among O on Rh (with 0.44 of a layer, against the measured 0.5), and the mean absolute error was 0.18 eV (20% of the mean size) in rev-vdW-DF2, 0.33 (37%) in r²SCAN+rVV10, 0.18 (21%) in optB88-vdW and 0.27 (30%) in RPBE. These are too few for a pass.", "A lower arrangement may exist. A fragment that is no step's reactant has seldom had such a start.", "Of 161 random states and tops on covered faces, a search twice as long from another seed found one lower by over 0.1 eV for 29 (18%), by 1.12 eV at most, and only a higher one for 25. It found one for 1 of the 2 that had none.", "In 14 random cases with no spin in the narrower cells, VASP's r²SCAN+rVV10 gave the saddles' heights over their two ends within 0.008 eV of this program's on average (1.0% of their mean size), and 0.04 eV at worst."], "search": "The learned potential PET-MAD relaxed 32 starts. Another learned potential relaxed the lowest again, with more starts. DFT relaxed 3 of the proposed structures.", "reaction": "0.5 H2(g) → H*", "its_energy_eV": {"covered": {"rev-vdW-DF2": -0.75, "r²SCAN+rVV10": -0.72, "optB88-vdW": -0.82, "RPBE": -0.66, "range": "0.16 eV, 22% of their mean size (0.10 eV without RPBE)", "signs": "agree"}, "clean": {"rev-vdW-DF2": -0.5, "r²SCAN+rVV10": -0.62, "optB88-vdW": -0.47, "RPBE": -0.37}}, "rise_from_the_clean_face_eV": {"rev-vdW-DF2": -0.25, "r²SCAN+rVV10": -0.1, "optB88-vdW": -0.35, "RPBE": -0.29, "range": "0.25 eV, 101% of their mean size (0.25 eV without RPBE)", "signs": "agree"}, "in_rev-vdW-DF2": {"bonded": "H to 1 B", "bonded_on_the_clean_face": "H to 1 Ir", "bonds_to_the_slab_Å": {"H1–B(l)": [1.2]}, "bader_charge_e": -0.55, "work_function_eV": {"the_layer_alone": 5.17, "with_it": 5.26}, "wavenumbers_cm-1": "744 789 2461", "structure_Å": "H1 0.00 0.00 2.67; B(l) -0.61 0.37 1.70"}, "run_times": ["a search for a fragment's layers with the learned potential PET-MAD (120 atoms): 2,383 s on 16 vCPUs (AMD EPYC).", "anneals by molecular dynamics, and relaxations with a learned potential, and not DFT (120 atoms): 101 s on one shared H100.", "relaxations with a learned potential, and not DFT, 2 runs (120 to 121 atoms): 3 to 8 s each on one shared H100.", "rev-vdW-DF2 relaxation of a slab in our DFT code, 8 runs (120 to 121 atoms): 115 to 194 s each on 16 vCPUs (AMD EPYC).", "rev-vdW-DF2 single point on a slab in our DFT code, with a search for lower electronic states, 3 runs (120 to 121 atoms): 58 to 702 s each on 16 vCPUs (AMD EPYC, Intel Xeon).", "a search for a fragment's poses with the learned potential PET-MAD (121 atoms): 178 s on 16 vCPUs (AMD EPYC).", "r²SCAN+rVV10 single point on a slab in our DFT code, with a search for lower electronic states, 2 runs (120 to 121 atoms): 259 to 377 s each on 16 vCPUs (AMD EPYC).", "optB88-vdW single point on a slab in our DFT code, with a search for lower electronic states, 2 runs (120 to 121 atoms): 72 to 220 s each on 16 vCPUs (AMD EPYC, Intel Xeon).", "RPBE single point on a slab in our DFT code, with a search for lower electronic states, 2 runs (120 to 121 atoms): 62 to 148 s each on 16 vCPUs (AMD EPYC, Intel Xeon).", "rev-vdW-DF2 force constants of an adsorbate by finite differences in our DFT code (121 atoms): 168 s on 16 vCPUs (AMD EPYC)."]}